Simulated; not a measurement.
{"formula": "KCdPS4", "space_group": "P2_1/m", "property": "Bader charges", "method": {"name": "r²SCAN+rVV10, with Bader's analysis of the density", "program": "our DFT code", "known_error": "In our tests on over 100 crystals, our DFT code's and VASP's mean charges of an element differed by 0.01 e in the median, and by about 0.3 e at most, in perchlorates, where our DFT code's match a calculation with all the electrons."}, "notes": ["Sites are numbered by element in the order of the structure's list, and are given only where an element's atoms differ by 0.05 e or more.", "A Bader charge is not an oxidation state: in a salt it's usually smaller, and in an alloy it also counts how the atoms share the space.", "Our own script averages the atoms' charges, and gives any maximum of the density on a bond between two like atoms of a non-metal or metalloid to those atoms.", "The remaining notes are on the crystal's structure and ground state.", "The gap in r²SCAN+rVV10 is typically 20 to 30% too narrow, by our tests."], "values": {"mean_charges_e": {"K": 0.85, "Cd": 1.07, "P": 1.63, "S": -0.89}, "charges_of_unlike_sites_e": {"S1": -0.89, "S2": -0.96, "S3": -0.85}, "mean_basin_volumes_Å3": {"K": 21.2, "Cd": 16.8, "P": 9.7, "S": 29.3}}, "structure": {"cell": {"a": 6.232, "b": 6.679, "c": 8.301, "beta": 107.14}, "sites": [["K", "2e", 0.2595, 0.25, 0.0647], ["Cd", "2e", 0.2296, 0.25, 0.5457], ["P", "2e", 0.7856, 0.25, 0.6744], ["S", "2e", 0.5813, 0.25, 0.433], ["S", "2e", 0.5979, 0.25, 0.8366], ["S", "4f", 0.0017, 0.0088, 0.7145]], "relaxed_in": "r²SCAN+rVV10", "starting_structure": "a calculated one from the Alexandria database"}, "ground_state": {"method": "r²SCAN+rVV10", "program": "our DFT code", "energy_above_hull_meV_per_atom": 7, "magnetic_order": "none"}, "run_times": {"this_property": ["Our DFT code, r²SCAN+rVV10 single point with Bader charges (14 atoms, 120 k-points): 18 s on 16 vCPUs (Intel Xeon)."]}}